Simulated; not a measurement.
{"formula": "SrLa2Ta2N6", "space_group": "I4/mmm", "property": "dielectric response", "method": {"name": "r²SCAN perturbation theory, at 0 K", "program": "dft", "known_error": "In our tests against measurements, in r²SCAN, electronic permittivities over 5, in transition metals' compounds, were typically 16% too high (12 crystals), and static ones over 40 were from 6 to 130% too high, the largest worst (8, mostly measured at room temperature)."}, "notes": ["In our tests on crystals that have gaps under 1.5 eV and no Pb or Bi, the electronic permittivity was up to 40% off.", "The indices and the reflectance, at normal incidence, hold well below the gap and above the vibrations, and the polarisability is by Clausius and Mossotti's relation. A single permittivity is a mean over directions, and the single index and the reflectance follow from the mean electronic permittivity. The principal indices are listed lowest first, and the birefringence is their spread.", "Tensors have x along a and y in the plane of a and b, and a Born tensor is that of the atom at its site's listed position, with a row for each direction of the field. An element's sites are numbered in the structure's order.", "The listed frequencies are harmonic, at Γ and transverse, with each degenerate set given once. Stability away from Γ wasn't calculated.", "The values leave out spin–orbit coupling."], "caution": "Some of these results are doubtful; see the notes after them.", "structure": {"cell": {"a": 4.079, "c": 20.369}, "sites": [["Sr", "2a", 0, 0, 0], ["La", "4e", 0, 0, 0.1794], ["Ta", "4e", 0, 0, 0.3957], ["N", "4e", 0, 0, 0.3021], ["N", "8g", 0, 0.5, 0.0895]], "relaxed_in": "r²SCAN", "starting_structure": "a calculated one, made by putting other elements into a structure from the Materials Project or the Crystallography Open Database and relaxing it with the learned potential PET-OMat"}, "values": {"static_permittivity": 64.3, "electronic_permittivity": 9.14, "ionic_permittivity": 55.1, "refractive_index": 3.02, "principal_refractive_indices": [2.661, 3.188, 3.188], "birefringence": 0.527, "reflectance_below_the_gap": 0.253, "electronic_polarisability_Å3_per_formula_unit": 29.6, "static_permittivity_tensor": [[86.3, 0, 0], [0, 86.3, 0], [0, 0, 20.2]], "electronic_permittivity_tensor": [[10.2, 0, 0], [0, 10.2, 0], [0, 0, 7.08]], "born_charges_e": [{"site": "Sr", "mean": 2.9, "tensor": [[2.16, 0, 0], [0, 2.16, 0], [0, 0, 4.38]]}, {"site": "La", "mean": 3.49, "tensor": [[3.51, 0, 0], [0, 3.51, 0], [0, 0, 3.45]]}, {"site": "Ta", "mean": 6.73, "tensor": [[8.84, 0, 0], [0, 8.84, 0], [0, 0, 2.5]]}, {"site": "N1", "mean": -2.92, "tensor": [[-2.45, 0, 0], [0, -2.45, 0], [0, 0, -3.87]]}, {"site": "N2", "mean": -4.37, "tensor": [[-7.12, 0, 0], [0, -3.86, 0], [0, 0, -2.14]]}], "infrared_active_frequencies_cm-1": [113, 140, 144, 187, 198, 273, 406, 607, 792], "permittivity_that_each_adds": [9.29, 2.27, 3.25, 0.0, 37.6, 0.11, 0.85, 1.5, 0.27], "other_optical_frequencies_cm-1": [65, 131, 132, 166, 197, 291, 307, 332, 468, 604, 786], "highest_polar_longitudinal_frequency_cm-1": 844}, "ground_state": {"method": "r²SCAN", "program": "dft", "energy_above_hull_meV_per_atom": 0, "magnetic_order": "none"}, "notes_on_the_results": {"notes": ["The k-mesh may be coarse for the vibrations. It wasn't refined further, since a small error in their forces would change the static permittivity by under 4%.", "The least direct gap is only 0.44 eV in r²SCAN, whose gaps are usually too narrow, so the electronic permittivity and the figures that grow with it may be too large. In our tests r²SCAN's ε∞ was 7% above measurement in GaAs, but 29% in Cu₂O, whose band edge has d states.", "Of the 55.1 that the ions add to the mean permittivity, 37.6 comes from the vibration at 198 cm⁻¹ (kinetic energy 83% N and 13% Sr) and 9.29 from that at 113 cm⁻¹ (59% Sr and 34% La). The polar vibrations' mean frequency, weighted by what each adds and taken over inverse squares, is 167 cm⁻¹.", "The lowest optical vibration's kinetic energy is 53% Ta and 43% La, and the highest one's 96% N.", "The structure's symmetry forbids piezoelectricity.", "The remaining notes are on the crystal's structure and ground state.", "In r²SCAN, a gap as narrow as this crystal's is often half the real one, or less."]}, "run_times": {"this_property": ["r²SCAN DFPT Γ-point phonons, permittivity and Born charges with their ground state (11 atoms, 243 k-points, further k-points of its own for the field's response): 55 s on 16 vCPUs (AMD EPYC)."]}}